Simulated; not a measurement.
{"formula": "Mg8Ru", "space_group": "I4/mmm", "property": "orbital make-up of the electronic states", "method": {"name": "r²SCAN, with Löwdin's projections of the states", "program": "our DFT code", "known_error": "In our tests on 61 crystals, our DFT code and VASP agreed within 0.05 eV on a centre and 1 point on a share nine times in ten, but another choice of orbitals often changes a share by 10 to 60% of itself, and typically moves a centre by 0.1 eV, or by 0.3 for an early metal's d and 0.7 for a metal's p."}, "notes": ["Our DFT code projects the states on free atoms' orbitals, made orthogonal by Löwdin's method, and our own script averages over energy, so counts and shares are approximate.", "A shell's centre is the mean energy of the middle 80% of its filled states, over all its element's atoms, and its marks are the means around their 10% and 90% points. Its count includes its share of the bonds, so a formally empty shell has one too.", "Energies are from the Fermi level, and states are counted down to −12 eV. A shell may have gaps between its marks, so its centre is a mean and needn't be a level. Weight in a distant band can pull a mark far out, and the centre too.", "Densities of states are of both spins, and are converged to about 5%, except beside narrow peaks and in dips. Those at the Fermi level are averaged over about 0.1 eV, so beside a steep edge they take in its tail."], "caution": "Some of these results are doubtful; see the notes after them.", "values": {"filled_shells": {"Ru 4d": {"electrons_per_atom": 8.2, "centre_eV": -1.54, "lower_mark_eV": -2.8, "upper_mark_eV": -0.7}}, "states_at_the_fermi_level_per_eV_per_atom": 0.29, "mean_states_per_eV_per_atom_in_ranges_from_the_fermi_level": {"−1.5 to 0 eV": 0.65, "−0.3 to 0 eV": 0.33, "0 to 0.3 eV": 0.3, "0 to 1.5 eV": 0.37}, "shares_at_the_fermi_level_percent": {"Ru 4d": 21, "the rest": 79}, "states_at_the_fermi_level_per_eV_per_atom_of_its_element": {"Ru 4d": 0.56}}, "structure": {"cell": {"a": 10.185, "c": 3.505}, "sites": [["Mg", "8h", 0.3522, 0.3522, 0], ["Mg", "8i", 0.3293, 0, 0], ["Ru", "2a", 0, 0, 0]], "relaxed_in": "r²SCAN", "starting_structure": "a calculated one from the Alexandria database"}, "ground_state": {"method": "r²SCAN", "program": "our DFT code", "energy_above_hull_meV_per_atom": 47, "magnetic_order": "none"}, "notes_on_the_results": {"notes": ["Within 1.5 eV of the Fermi level the density of states, per eV and atom and averaged over about 0.1 eV, is highest (1.01) at −0.85 eV. It stays above half of that from −1.63 to −0.63 eV, which reaches beyond those 1.5 eV. Within 1.5 eV of the Fermi level it is lowest (0.27) at +0.05 eV.", "The rest of the states lies in shells that aren't named, such as most elements' outer s, or in no orbital, as between the atoms. At the Fermi level it is so large that the named shells are a poor description. Most metals' empty p shells aren't projected on, so their neighbours' counts and shares take in part of that weight."]}, "run_times": {"this_property": ["Our DFT code, r²SCAN single point with density of states (9 atoms, 11×11×11 k-mesh, 20×20×20 k-mesh for the density of states): 33 s on 16 vCPUs (AMD EPYC)."]}}